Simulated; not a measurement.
{"material": "amorphous Ge₈₉Ti₁₁ oxide", "nominal_atomic_percent": {"Ge": 29.67, "O": 66.67, "Ti": 3.67}, "how_its_cells_were_made": "The learned potential PET-MAD-S 1.6 cooled 6 melts of about 100 atoms (starting temperature 3200 to 3900 K) at 70 to 85 K/ps, with its pressure corrected to DFT's, to 45% of their starting temperature, and then to 300 K in a few ps. VASP, in r²SCAN+rVV10 without spin, then relaxed each glass's atoms and volume at 0 K. Springs kept the hot anions from pairing. So fast a quench leaves more disorder than a real glass has, and the composition may really crystallise or unmix.", "cell": "Number 1 of 6. One cell's values scatter about the glass's.", "atoms_in_the_cell": {"Ge": 30, "O": 68, "Ti": 4}, "structure": {"method": "A learned potential's quench, last relaxed in r²SCAN+rVV10 by our DFT code.", "cubic_cell_side_angstrom": 11.524, "positions_angstrom": {"Ge": [[4.82, 5.89, 6.94], [8.62, 2.16, 3.77], [10.06, 7.32, 10.8], [3.08, 1.22, 10.42], [7.73, 5.97, 1.91], [1.03, 5.95, 9.63], [9.68, 9.95, 0.97], [5.93, 3.01, 7.23], [6.92, 10.05, 8.66], [7.22, 1.44, 10.54], [3.59, 1.13, 7.5], [6.75, 11.19, 3.56], [1.57, 8.66, 2.72], [9.93, 3.26, 6.35], [3.54, 8.03, 5.34], [0.15, 8.95, 8.88], [10.8, 6.57, 3.06], [3.38, 5.53, 0.42], [9.91, 1.59, 8.9], [5.13, 1.01, 1.19], [10.5, 9.43, 4.06], [7.26, 7.01, 9.51], [7.86, 5.21, 7.02], [6.29, 4.46, 11.09], [3.46, 7.71, 8.35], [0.01, 3.4, 3.86], [9.66, 10.43, 7.02], [5.11, 10.56, 6.06], [0.36, 11.49, 10.77], [6.79, 9.07, 1.36]], "O": [[10.16, 2.65, 3.05], [0.87, 9.94, 10.12], [11.44, 5.13, 3.76], [2.6, 5.66, 10.38], [10.58, 11.32, 0.38], [2.6, 7.91, 3.9], [9.39, 0.51, 7.63], [6.89, 9.53, 3.04], [1.57, 2.82, 3.38], [2.34, 9.37, 1.33], [8.79, 2.21, 5.52], [4.77, 4.5, 0.41], [11.46, 1.01, 9.44], [6.33, 2.94, 10.2], [5.21, 7.34, 7.89], [6.89, 7.35, 1.21], [7.46, 3.66, 7.8], [3.52, 8.51, 9.9], [8.91, 1.83, 10.3], [5.28, 1.55, 7.91], [7.27, 3.15, 3.27], [2.87, 8.57, 6.9], [6.49, 11.32, 5.28], [11.27, 9.81, 7.43], [9.48, 6.25, 1.94], [6.8, 8.68, 9.75], [6.1, 5.77, 9.93], [10.5, 8.49, 0.47], [10.35, 7.7, 4.35], [8.49, 6.64, 10.74], [4.09, 6.37, 5.41], [1.23, 7.53, 8.78], [9.76, 10.41, 5.29], [5.45, 10.18, 7.73], [7.02, 5.75, 3.47], [1.73, 0.77, 11.47], [9.3, 4.91, 6.11], [5.26, 9.55, 0.68], [0.63, 9.85, 3.63], [4.47, 0.46, 11.16], [9.56, 9.84, 2.67], [0.59, 7.31, 2.17], [4.79, 9.21, 5.02], [4.75, 4.26, 7.74], [2.93, 0.33, 8.9], [3.14, 2.92, 9.95], [2.69, 2.63, 7.27], [6.81, 1.23, 0.71], [8.03, 9.94, 0.43], [4.48, 4.15, 3.47], [11.27, 6.06, 10.79], [7.51, 4.62, 0.79], [3.13, 5.98, 7.89], [7.07, 0.0, 9.56], [8.21, 0.56, 3.23], [1.03, 4.55, 8.62], [6.41, 5.49, 6.04], [5.29, 0.24, 2.75], [11.48, 3.08, 5.59], [8.23, 9.61, 7.57], [3.69, 0.09, 6.12], [3.84, 7.14, 0.87], [3.86, 2.16, 1.53], [2.35, 4.74, 1.56], [5.86, 2.96, 5.51], [10.15, 8.26, 9.32], [8.08, 6.6, 8.02], [10.15, 3.09, 8.06]], "Ti": [[6.14, 4.25, 4.18], [3.09, 3.42, 2.57], [3.69, 8.78, 0.2], [2.8, 3.98, 8.48]]}}, "density": {"method": "The volume that VASP's r²SCAN+rVV10 gave after the learned potential's quench.", "known_error": "It was 4% from the measured density (root mean square) in 45 oxide glasses and dense films.", "g_per_cm3": 3.75}, "thermal_conductivity": {"method": "Calculated by the harmonic theory of Allen and Feldman, in r²SCAN+rVV10 without spin, by our plane-wave PAW DFT code. That relaxed the cell's atoms again at its volume, to 0.003 eV/Å, and found its force constants by perturbation theory, at 500 eV and Γ. They were interpolated to 4×4×4 wavevectors, with the long-ranged forces of the Born charges. A mode's diffusivity sums its couplings to the others by the heat flux, and we gave that sum's delta function a Gaussian's standard deviation of 1.1 meV, which is four spacings of the lower half of the modes. The modes have Bose–Einstein statistics, and the structure is frozen at every temperature. Anharmonicity, the long free paths of sound waves, any electrons' heat and a film's interfaces are left out.", "known_error": "It usually reads low, and it failed its check on films. For about 55 bulk oxide glasses at room temperature, it gave a median 0.8 of the measured value, and 0.65 to 1.1 for eight in ten. About a quarter of those were measured as diffusivities, which we multiplied by our own heat capacities. For 19 oxide and nitride films the median was 0.8 too, but that range was 0.5 to 1.6, and it predicted the changes between one laboratory's films no better than assuming none. In–Zn and In–Ga–Zn oxides read 0.45 to 0.75, and no oxide of Hf or Zr could be checked. Other temperatures are nearly unchecked, and the cold values can be much lower still, as Si₃N₄'s was at 100 K.", "at_300_k_w_per_m_k": 0.602, "along_x_y_and_z_at_300_k_w_per_m_k": [0.648, 0.58, 0.577], "by_temperature_w_per_m_k": {"100 K": 0.373, "150 K": 0.469, "200 K": 0.529, "250 K": 0.571, "300 K": 0.602, "400 K": 0.644, "500 K": 0.669, "600 K": 0.685}}, "dielectric_response": {"method": "Perturbation theory in r²SCAN+rVV10 by our DFT code, on a shifted 2×2×2 mesh, with the ions' part from the harmonic modes at Γ. One soft mode can dominate that part in a cell.", "known_error": "These weren't themselves checked against measurements. In 356 oxide cells both constants were a median 2% above those of a method in VASP, whose static constant erred by about 25% against measured oxides. That one was 1.6 to 1.8 times too high for five of nine films with much La or Zr, and only 0.4 to 0.6 of the four highest measured constants, those of Nb₂O₅, SrTa₂O₆, LaLuO₃ and a bismuth borate.", "electronic_dielectric_constant": 2.89, "static_dielectric_constant": 6.46, "mean_born_charges_e": {"Ge": 3.39, "O": -1.74, "Ti": 4.14}}, "run_times": ["r²SCAN+rVV10 relaxation, perturbation theory with a field and Allen–Feldman sums in our DFT code (102 atoms): 586 s on 16 vCPUs (AMD EPYC)."]}